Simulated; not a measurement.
{"series": "Guests put into the same voids of amorphous Ta₃₆Si₁₄N₅₀, in which only the guest changes", "guest": "V", "host": "amorphous Ta₃₆Si₁₄N₅₀", "what": "One extra V atom, put in turn into each cell's roomiest void and the roomiest that lies 4.5 Å or more from that, and the lowest way that was found out of the place in which it comes to rest. That can be the site of a host atom, which it has pushed away. These are single hops, often uphill or with neighbours moving too, and not a path across the film.", "method": "Plane-wave PAW DFT in our DFT code, in neutral cells at the host's own lattice, with a Gaussian smearing of 0.1 eV and no vibrational terms. r²SCAN relaxed the atoms to about 0.025 eV/Å, and ran climbing-image elastic bands to 0.06, at the one k-point (¼, ¼, ¼) and without the program's default test that a top has only one unstable direction. Its energies are single points with a search for lower electronic states, on a shifted 2×2×2 mesh, with a smooth cutoff centred on 510 eV, and are extrapolated to no smearing. PBEsol and RPBE have the same structures, scaled to the host's volume in that functional, with no relaxation or search of their own, so a very low barrier can come out negative. They start from r²SCAN's state, or for a foreign guest from V to Ni afresh, with a moment on it.", "search": "The learned potential PET-MAD-S 1.6 let the guest fall, up to six times, to any lower state that it found within 2 Å or behind a barrier under 0.3 eV. It then pulled it in up to 16 directions until it rested in a well 2 Å or more away, and relaxed up to six of those paths. r²SCAN ran up to four of the lowest. From r²SCAN's start, another learned potential then made bands to up to 32 points around the guest, and r²SCAN ran up to three of the lowest. Where r²SCAN met a lower start, both searches proposed again from there, for up to six rounds in all. r²SCAN's lowest band from the last start that moves the guest 1.8 Å or more is given, with any that ends in a well preferred. In 1 of the voids a like guest's result pointed to a much lower path or site, so its path, or its whole structure with this guest in its place, was tried too, with more rounds from any lower start. ", "definitions": "The solution energy is the cell's with the guest, less the host's and that of an atom of the guest's element. Where the host relaxed to a lower state once the guest was taken out, that state is the reference (host_settled_by_eV). The barrier is the path's top over its start, and the top over the element is the sum of those two. Any settling of the glass along the path counts in its top and end. An element's reference is its crystal, relaxed in each functional: body-centred cubic V. A rate is (kT/h) exp(−barrier/kT), with that prefactor assumed, for a guest that is already at the start. It ignores the hop back, and so is no rate of diffusion. Neighbours lie within 0.45 Å of the sum of the two covalent radii. Charges and volumes are Bader's, and are null where the program warned of unstable basins at or beside the guest, and for Be, whose charges proved erratic. Moments are Hirshfeld's, and in a host that is otherwise no magnet a small one on the cell alone may be an artefact. atoms_near lists those within 3.6 Å of the guest, by their x, y and z from it in Å. band is at the one k-point, and gives each image's distance of the guest from its start in Å, and its energy in eV. Of the other bands, an unfinished one was usually stopped as too high, so its top is no saddle, and one to no well ends under 0.05 eV below its top. band's_warnings are the program's own codes. estimated_change_at_a_relaxed_volume_eV comes from the pressures and the bulk modulus, and isn't included in any value.", "lab_check": "This missed its check. It rests on three loose measurements of Cu's activation energy, with a mark of 25% on average. The last probably includes the energy of solution, and our mean top over the element is 58% under it. We found no value that we could use for amorphous Ta–N, Ta–Si–N, Ti–Si–N, W–N or a carbide. In 32 scored cases in metallic glasses the same barrier was on average 53% off, and too low in all. So these single hops' barriers and rates shouldn't be taken for those of long-range diffusion. No solution energy was checked.", "known_errors": "Sites differ, so in nitrides and carbides a case's mean solution energy has a standard error of about 0.24 eV (34% of its typical size), and its mean barrier one of 0.23 eV (18%). In other hosts those are 0.16 eV (26%) and 0.18 eV (16%). A missed path leaves a barrier too high, and a missed site leaves a solution energy too high and usually its barrier too low. A settling of the glass that no run exposed counts as binding, and leaves a solution energy too low. The later rounds of the search lowered the first round's top by over 0.1 eV in 161 of 791 voids. In 5% of hops the motion across the top is chiefly the host's, so the barrier of the guest's own step may differ. In 15 cases, a search twice as hard from another seed moved 90 solution energies by a mean of 0.24 eV (31% of their mean size): 22 down and 14 up by over 0.1 eV, and at worst by 2.0. It moved 88 barriers by a mean of 0.29 eV (22% of their mean size): 22 down and 24 up by over 0.1 eV, and at worst by 2.5. It moved those 15 cases' mean barriers by a mean of 0.16 eV (12% of their mean size). Going from the one k-point to the mesh moved 1309 barriers of voids and vacancies by a mean of 0.05 eV (5% of their mean size), and a 3×3×3 mesh then moved 16 voids' barriers by a mean of 0.02 eV (1% of their mean size). VASP's r²SCAN, on the same structures, differed from 23 barriers by a mean of 0.005 eV (0.5% of their mean size). The test of a top's order left 13 voids' barriers unchanged, 12 of them in metallic glasses. Three more, in trial cells of nitrides, gave no comparison, as the repeat found a lower start. No larger cell was tried.", "the_host": {"cells": "3 periodic cells with no surface, chosen from four or five for a low energy and no strong Bragg peak, though so small a cell can be partly ordered or demixed. Learned potentials quenched them from the melt (NEP89, under 1 GPa, at about 500 K/ps; PET-MAD-S 1.6 at about 200 K/ps), with springs to keep hot anions from pairing. The learned PET-MAD-S 1.6 annealed each briefly and kept whichever of 320 or more local disturbances, swaps of unlike atoms among them, lowered it, and r²SCAN relaxed it to about zero stress. Such a glass can still settle further, and a deposited film can be more porous, less pure or crystalline.", "atoms_in_a_cell": {"N": 56, "Si": 16, "Ta": 40}, "in_r²SCAN_without_spin": {"density_g_cm3": 10.23, "one_cell's_rough_bulk_modulus_GPa": 190, "states_at_the_Fermi_level_per_eV_and_atom": 0.2}}, "over_the_voids": {"solution_energy_eV": {"count": 6, "mean": {"r²SCAN": -0.68, "PBEsol": -0.74, "RPBE": -0.32}, "r²SCAN's_range": [-0.24], "r²SCAN's_standard_error": 0.18, "methods'_agreement_beyond_0.05_eV": {"on_each_member's_sign": {"agree": 4, "disagree": 2}, "on_each_pair's_order": {"agree": 13, "disagree": 1, "too_close_to_tell": 1}}}, "barrier_eV": {"count": 6, "mean": {"r²SCAN": 1.27, "PBEsol": 1.24, "RPBE": 1.17}, "r²SCAN's_range": [0.43, 1.68], "r²SCAN's_standard_error": 0.2, "methods'_agreement_beyond_0.05_eV": {"on_each_member's_sign": {"agree": 6, "disagree": 0}, "on_each_pair's_order": {"agree": 12, "disagree": 1, "too_close_to_tell": 2}}}, "top_over_the_element_eV": {"count": 6, "mean": {"PBEsol": 0.5, "RPBE": 0.84}, "r²SCAN's_range": [-0.09, 1.18], "r²SCAN's_standard_error": 0.19, "methods'_agreement_beyond_0.05_eV": {"on_each_member's_sign": {"agree": 5, "disagree": 1}, "on_each_pair's_order": {"agree": 12, "disagree": 3}}}}, "voids": [{"cell": 1, "solution_energy_eV": {"PBEsol": -0.19, "RPBE": 0.2}, "barrier_eV": {"PBEsol": 0.94, "RPBE": 0.87}, "top_over_the_element_eV": {"PBEsol": 0.75, "RPBE": 1.07}, "end_over_start_eV": {"PBEsol": 0.75, "RPBE": 0.68}, "log10_of_the_hop's_rate_per_s": {"100 °C": {"r²SCAN": -0.2, "PBEsol": 0.2, "RPBE": 1.1, "spread": 1.3}, "400 °C": {"r²SCAN": 5.9, "PBEsol": 6.1, "RPBE": 6.6, "spread": 0.7}}, "in_r²SCAN": {"start's_distance_from_the_void_Å": 0.2, "at_the_start": {"neighbours": {"N": {"count": 4, "shortest_Å": 2.13, "mean_Å": 2.19}, "Si": {"count": 2, "shortest_Å": 2.66, "mean_Å": 2.84}, "Ta": {"count": 6, "shortest_Å": 2.67, "mean_Å": 3.13}}, "charge_e": 1.23, "volume_Å³": 11.6, "moment_μB": 2.1, "cell's_moment_μB": 2.8, "moment's_size_in_each_method_μB": {"r²SCAN": 2.1, "PBEsol": 1.7, "RPBE": 1.9}, "atoms_near": "N 1.00 0.32 -1.85; N 0.23 1.06 1.84; N -1.59 -0.58 -1.38; N 0.82 -2.12 -0.38; Si 1.90 -1.18 -1.44; Ta -2.42 1.06 -0.37; N -2.23 0.05 1.79; Si -1.38 1.49 2.23; Ta -0.14 2.35 -1.92; Ta -1.27 -2.51 -1.29; Ta 1.52 2.53 1.34; Si -1.82 -1.57 2.19; Ta -0.65 -0.23 -3.21; N 3.28 -0.35 -0.80; Ta 1.73 0.14 2.99; N -2.42 -2.39 0.73; N 0.19 3.52 0.02; N -2.13 2.63 1.11; N -0.35 -1.94 2.97"}, "host_atoms_displaced_over_1_Å_at_the_start": {}, "rise_in_the_cell's_pressure_on_insertion_GPa": 0.09, "estimated_change_at_a_relaxed_volume_eV": {"solution_energy": 0.0, "barrier": -0.02}, "at_the_top": {"neighbours": {"N": {"count": 5, "shortest_Å": 2.09, "mean_Å": 2.26}, "Si": {"count": 1, "shortest_Å": 2.41, "mean_Å": 2.41}, "Ta": {"count": 6, "shortest_Å": 2.87, "mean_Å": 3.23}}, "charge_e": 1.33, "volume_Å³": 11.5, "moment_μB": 2.0, "cell's_moment_μB": 2.0, "moment's_size_in_each_method_μB": {"r²SCAN": 2.0, "PBEsol": 1.7, "RPBE": 1.9}}, "moving_most_across_the_top": "the guest", "at_the_end": {"neighbours": {"N": {"count": 4, "shortest_Å": 1.96, "mean_Å": 2.08}, "Si": {"count": 2, "shortest_Å": 2.52, "mean_Å": 2.75}, "Ta": {"count": 3, "shortest_Å": 2.75, "mean_Å": 3.03}}, "charge_e": 1.45, "volume_Å³": 11.2, "moment_μB": 2.1, "cell's_moment_μB": 2.5, "moment's_size_in_each_method_μB": {"r²SCAN": 2.1, "PBEsol": 1.8, "RPBE": 2.0}}, "jump_Å": 2.69, "neighbours_left_behind": 10, "other_atoms_that_moved_over_1_Å": [], "band": [[0.0, 0.0], [0.5, 0.48], [1.1, 0.93], [1.6, 0.88], [1.7, 0.8], [2.1, 0.9], [2.7, 0.65]], "other_bands'_tops_eV": ["0.93", "1.01", "1.25 (unfinished)", "2.25 (unfinished)"], "moved_with_spin": true, "rise_in_the_cell's_pressure_from_start_to_top_GPa": 0.49}}, {"cell": 1, "doubts": ["Some of these results are doubtful; see the notes after them."], "solution_energy_eV": {"r²SCAN": -0.86, "PBEsol": -1.1, "RPBE": -0.65}, "barrier_eV": {"r²SCAN": 1.49, "PBEsol": 1.73, "RPBE": 1.69}, "top_over_the_element_eV": {"r²SCAN": 0.63, "PBEsol": 0.63, "RPBE": 1.04}, "end_over_start_eV": {"r²SCAN": 0.47, "PBEsol": 0.43, "RPBE": 0.26}, "log10_of_the_hop's_rate_per_s": {"100 °C": {"r²SCAN": -7.2, "PBEsol": -10.5, "RPBE": -9.9, "spread": 3.3}, "400 °C": {"r²SCAN": 2.0, "PBEsol": 0.2, "RPBE": 0.5, "spread": 1.8}}, "host_settled_by_eV": {"r²SCAN": 0.67}, "in_r²SCAN": {"start's_distance_from_the_void_Å": 0.9, "at_the_start": {"neighbours": {"N": {"count": 4, "shortest_Å": 1.98, "mean_Å": 2.07}, "Si": {"count": 2, "shortest_Å": 2.49, "mean_Å": 2.61}, "Ta": {"count": 6, "shortest_Å": 2.76, "mean_Å": 2.96}}, "charge_e": 1.33, "volume_Å³": 9.6, "moment_μB": 1.1, "cell's_moment_μB": 1.0, "moment's_size_in_each_method_μB": {"r²SCAN": 1.1, "PBEsol": 0.3, "RPBE": 0.7}}, "host_atoms_displaced_over_1_Å_at_the_start": {}, "rise_in_the_cell's_pressure_on_insertion_GPa": 0.82, "estimated_change_at_a_relaxed_volume_eV": {"solution_energy": 0.04, "barrier": 0.0}, "at_the_top": {"neighbours": {"N": {"count": 5, "shortest_Å": 1.96, "mean_Å": 2.2}, "Si": {"count": 1, "shortest_Å": 2.6, "mean_Å": 2.6}, "Ta": {"count": 5, "shortest_Å": 2.77, "mean_Å": 2.99}}, "charge_e": 1.45, "volume_Å³": 10.0, "moment_μB": 2.0, "cell's_moment_μB": 2.4, "moment's_size_in_each_method_μB": {"r²SCAN": 2.0, "PBEsol": 1.5, "RPBE": 1.7}, "atoms_near": "N 0.13 0.61 -1.86; N -0.33 -1.84 -0.85; N 0.69 -0.98 1.70; N 1.37 1.61 0.69; Si 1.62 0.49 1.98; N 2.44 -0.75 -0.81; N -2.13 1.68 0.45; Ta -1.48 -0.79 -2.20; Ta 2.15 1.27 -1.33; Ta -0.50 -2.63 1.13; Ta -1.04 -0.08 2.89; Si -0.25 2.33 -2.08; N -2.18 -1.50 1.83; N -3.06 -0.04 -1.32; Ta 1.89 -2.72 -0.75; N 0.68 1.03 3.31"}, "moving_most_across_the_top": "the guest", "at_the_end": {"neighbours": {"N": {"count": 4, "shortest_Å": 1.86, "mean_Å": 1.92}, "Si": {"count": 1, "shortest_Å": 2.84, "mean_Å": 2.84}, "Ta": {"count": 6, "shortest_Å": 2.65, "mean_Å": 3.01}}, "charge_e": 1.47, "volume_Å³": 8.9, "moment_μB": 0.5, "cell's_moment_μB": 0.7, "moment's_size_in_each_method_μB": {"r²SCAN": 0.5, "PBEsol": 0.0, "RPBE": 0.0}}, "jump_Å": 2.56, "neighbours_left_behind": 7, "other_atoms_that_moved_over_1_Å": [], "band": [[0.0, 0.0], [0.0, 0.12], [0.0, 0.07], [0.1, 0.02], [0.3, 0.58], [1.4, 1.37], [2.1, 0.66], [2.5, 0.33], [2.5, 0.37], [2.6, 0.34]], "other_bands'_tops_eV": ["1.78", "1.78 (unfinished)", "2.23 (unfinished)", "2.62 (unfinished)", "2.93 (unfinished)"], "moved_with_spin": true, "rise_in_the_cell's_pressure_from_start_to_top_GPa": 0.23}, "notes_on_the_results": {"doubts": ["The host settled by 0.7 eV around this guest, so its cell is no longer quite the one that other guests met."]}}, {"cell": 2, "doubts": ["Some of these results are doubtful; see the notes after them."], "solution_energy_eV": {"PBEsol": -1.68, "RPBE": -1.19}, "barrier_eV": {"r²SCAN": 1.68, "PBEsol": 1.86, "RPBE": 1.68}, "top_over_the_element_eV": {"PBEsol": 0.18, "RPBE": 0.49}, "end_over_start_eV": {"r²SCAN": 1.39, "PBEsol": 1.44, "RPBE": 1.66}, "log10_of_the_hop's_rate_per_s": {"100 °C": {"r²SCAN": -9.8, "PBEsol": -12.3, "RPBE": -9.8, "spread": 2.5}, "400 °C": {"r²SCAN": 0.6, "PBEsol": -0.8, "RPBE": 0.6, "spread": 1.4}}, "host_settled_by_eV": {"r²SCAN": 1.22}, "in_r²SCAN": {"start's_distance_from_the_void_Å": 3.6, "at_the_start": {"neighbours": {"N": {"count": 2, "shortest_Å": 2.0, "mean_Å": 2.01}, "Si": {"count": 4, "shortest_Å": 2.29, "mean_Å": 2.46}, "Ta": {"count": 6, "shortest_Å": 2.75, "mean_Å": 3.14}}, "charge_e": null, "moment_μB": 0.6, "cell's_moment_μB": 0.4, "moment's_size_in_each_method_μB": {"r²SCAN": 0.6, "PBEsol": 0.0, "RPBE": 0.3}}, "host_atoms_displaced_over_1_Å_at_the_start": {"N": 2, "Si": 1}, "rise_in_the_cell's_pressure_on_insertion_GPa": 0.48, "estimated_change_at_a_relaxed_volume_eV": {"solution_energy": -0.02, "barrier": 0.0}, "at_the_top": {"neighbours": {"N": {"count": 2, "shortest_Å": 1.86, "mean_Å": 1.92}, "Si": {"count": 2, "shortest_Å": 2.28, "mean_Å": 2.55}, "Ta": {"count": 8, "shortest_Å": 2.75, "mean_Å": 3.18}}, "charge_e": null, "moment_μB": 0.0}, "moving_most_across_the_top": "Ta, 2.8 Å from the guest", "at_the_end": {"neighbours": {"N": {"count": 4, "shortest_Å": 1.94, "mean_Å": 2.08}, "Si": {"count": 1, "shortest_Å": 2.69, "mean_Å": 2.69}, "Ta": {"count": 7, "shortest_Å": 2.7, "mean_Å": 3.14}}, "charge_e": null, "moment_μB": 1.2, "cell's_moment_μB": 1.1, "moment's_size_in_each_method_μB": {"r²SCAN": 1.2, "PBEsol": 0.6, "RPBE": 0.9}}, "jump_Å": 2.24, "neighbours_left_behind": 5, "other_atoms_that_moved_over_1_Å": ["Ta 1.7"], "band": [[0.0, 0.0], [0.1, 0.07], [0.3, 0.34], [0.9, 0.85], [1.2, 0.91], [1.3, 1.55], [1.4, 1.28], [1.5, 1.39], [1.7, 1.37], [1.9, 1.31], [2.2, 1.39]], "band's_warnings": ["neb_end_point"], "other_bands'_tops_eV": ["1.89 (unfinished)", "1.90 (unfinished)", "1.95 (unfinished)", "2.04 (unfinished)", "2.94 (unfinished)"], "moved_with_spin": true, "rise_in_the_cell's_pressure_from_start_to_top_GPa": 0.0}, "notes_on_the_results": {"doubts": ["The host settled by 1.2 eV around this guest, so its cell is no longer quite the one that other guests met."]}}, {"cell": 2, "doubts": ["Some of these results are doubtful; see the notes after them."], "solution_energy_eV": {"r²SCAN": -0.24, "PBEsol": -0.32, "RPBE": 0.19}, "barrier_eV": {"r²SCAN": 1.42, "PBEsol": 1.01, "RPBE": 0.98}, "top_over_the_element_eV": {"r²SCAN": 1.18, "PBEsol": 0.7, "RPBE": 1.17}, "end_over_start_eV": {"r²SCAN": 1.23, "PBEsol": 0.8, "RPBE": 0.73}, "log10_of_the_hop's_rate_per_s": {"100 °C": {"r²SCAN": -6.3, "PBEsol": -0.8, "RPBE": -0.3, "spread": 6.0}, "400 °C": {"r²SCAN": 2.5, "PBEsol": 5.6, "RPBE": 5.8, "spread": 3.3}}, "host_settled_by_eV": {"r²SCAN": 0.68}, "in_r²SCAN": {"start's_distance_from_the_void_Å": 0.4, "at_the_start": {"neighbours": {"N": {"count": 6, "shortest_Å": 2.12, "mean_Å": 2.24}, "Si": {"count": 1, "shortest_Å": 2.89, "mean_Å": 2.89}, "Ta": {"count": 7, "shortest_Å": 2.65, "mean_Å": 3.05}}, "charge_e": 1.37, "volume_Å³": 9.7, "moment_μB": 1.7, "cell's_moment_μB": 1.8, "moment's_size_in_each_method_μB": {"r²SCAN": 1.7, "PBEsol": 1.0, "RPBE": 1.3}}, "host_atoms_displaced_over_1_Å_at_the_start": {}, "rise_in_the_cell's_pressure_on_insertion_GPa": 0.25, "estimated_change_at_a_relaxed_volume_eV": {"solution_energy": 0.0, "barrier": -0.02}, "at_the_top": {"neighbours": {"N": {"count": 4, "shortest_Å": 1.97, "mean_Å": 2.12}, "Si": {"count": 1, "shortest_Å": 2.38, "mean_Å": 2.38}, "Ta": {"count": 5, "shortest_Å": 2.57, "mean_Å": 2.96}}, "charge_e": 1.21, "volume_Å³": 10.1, "moment_μB": 1.4, "cell's_moment_μB": 1.5, "moment's_size_in_each_method_μB": {"r²SCAN": 1.4, "PBEsol": 0.9, "RPBE": 1.1}, "atoms_near": "N -0.27 -1.11 -1.61; N 0.06 -1.57 1.34; N 0.31 1.81 1.21; N 0.97 1.30 -1.52; Si 2.38 -0.04 -0.12; Ta 1.04 0.27 2.33; Ta 0.89 -2.47 -0.40; Ta -0.37 2.59 -0.63; N -2.35 1.89 -0.14; Si -1.95 -1.42 -1.93; N -2.38 -2.02 -0.32; N -0.85 0.31 3.06; Ta -0.14 0.37 -3.20; N -1.43 1.82 -2.55; N 2.92 -0.58 1.93"}, "moving_most_across_the_top": "Si, 2.4 Å from the guest", "at_the_end": {"neighbours": {"N": {"count": 3, "shortest_Å": 1.84, "mean_Å": 1.93}, "Si": {"count": 1, "shortest_Å": 2.27, "mean_Å": 2.27}, "Ta": {"count": 7, "shortest_Å": 2.59, "mean_Å": 3.01}}, "charge_e": 1.25, "volume_Å³": 9.2, "moment_μB": 0.5, "cell's_moment_μB": 0.8, "moment's_size_in_each_method_μB": {"r²SCAN": 0.5, "PBEsol": 0.0, "RPBE": 0.1}}, "jump_Å": 2.4, "neighbours_left_behind": 9, "other_atoms_that_moved_over_1_Å": ["Si 1.4"], "band": [[0.0, 0.0], [0.0, -0.04], [0.3, 0.28], [1.0, 1.08], [1.3, 1.4], [1.7, 1.26], [2.1, 1.2], [2.4, 1.17], [2.4, 1.25]], "band's_warnings": ["neb_end_point"], "other_bands'_tops_eV": ["1.81", "2.87 (unfinished)", "3.23 (unfinished)", "3.25 (unfinished)"], "moved_with_spin": true, "rise_in_the_cell's_pressure_from_start_to_top_GPa": 0.69}, "notes_on_the_results": {"doubts": ["The host settled by 0.7 eV around this guest, so its cell is no longer quite the one that other guests met."]}}, {"cell": 3, "solution_energy_eV": {"r²SCAN": -0.62, "PBEsol": -0.85, "RPBE": -0.38}, "barrier_eV": {"PBEsol": 1.76, "RPBE": 1.62}, "top_over_the_element_eV": {"PBEsol": 0.92, "RPBE": 1.24}, "end_over_start_eV": {"PBEsol": 1.71, "RPBE": 1.28}, "log10_of_the_hop's_rate_per_s": {"100 °C": {"r²SCAN": -9.2, "PBEsol": -10.9, "RPBE": -8.9, "spread": 2.0}, "400 °C": {"r²SCAN": 0.9, "PBEsol": 0.0, "RPBE": 1.1, "spread": 1.1}}, "in_r²SCAN": {"start's_distance_from_the_void_Å": 1.7, "at_the_start": {"neighbours": {"N": {"count": 4, "shortest_Å": 1.98, "mean_Å": 2.06}, "Si": {"count": 1, "shortest_Å": 2.74, "mean_Å": 2.74}, "Ta": {"count": 7, "shortest_Å": 2.53, "mean_Å": 2.86}}, "charge_e": 1.2, "volume_Å³": 10.1, "moment_μB": 0.8, "cell's_moment_μB": 2.1, "moment's_size_in_each_method_μB": {"r²SCAN": 0.8, "PBEsol": 0.3, "RPBE": 0.5}, "atoms_near": "N -0.79 0.93 1.55; N 1.10 -1.07 -1.33; N 1.09 1.66 -0.67; N -1.84 -0.58 -0.95; Ta -2.20 1.26 -0.09; Ta -0.64 -1.72 -2.02; Si 2.34 -0.18 1.41; Ta 2.58 0.28 -1.13; Ta 1.13 2.19 1.40; Ta 1.48 -2.51 0.11; Ta -0.18 1.95 -2.22; N -0.48 0.14 -3.14; Ta 0.30 -0.17 3.18; N -1.53 2.99 -0.97"}, "host_atoms_displaced_over_1_Å_at_the_start": {}, "rise_in_the_cell's_pressure_on_insertion_GPa": 0.66, "estimated_change_at_a_relaxed_volume_eV": {"solution_energy": -0.01, "barrier": 0.0}, "at_the_top": {"neighbours": {"N": {"count": 4, "shortest_Å": 2.03, "mean_Å": 2.31}, "Si": {"count": 2, "shortest_Å": 2.43, "mean_Å": 2.48}, "Ta": {"count": 5, "shortest_Å": 2.72, "mean_Å": 3.01}}, "charge_e": 1.01, "volume_Å³": 11.6, "moment_μB": 1.9, "cell's_moment_μB": 1.8, "moment's_size_in_each_method_μB": {"r²SCAN": 1.9, "PBEsol": 1.2, "RPBE": 1.6}, "atoms_near": "N -0.67 0.94 -1.67; N -0.65 -1.64 -1.43; N 1.37 -1.80 0.85; Si -1.44 -0.16 1.95; N 0.66 2.25 0.95; Si -0.05 -2.53 0.04; Ta 0.87 -0.10 -2.58; Ta -0.53 2.74 -0.64; Ta 2.83 -0.81 -0.42; N -0.10 0.22 3.03; Ta -2.42 -0.44 -1.83; N 2.51 0.57 -1.84; Si -2.91 1.55 -0.14; Ta 1.76 1.34 2.61; N 2.01 -1.89 -2.04; Si 1.33 -1.94 2.66"}, "moving_most_across_the_top": "the guest", "at_the_end": {"neighbours": {"N": {"count": 2, "shortest_Å": 2.07, "mean_Å": 2.09}, "Si": {"count": 3, "shortest_Å": 2.4, "mean_Å": 2.51}, "Ta": {"count": 5, "shortest_Å": 2.69, "mean_Å": 3.07}}, "charge_e": 0.93, "volume_Å³": 11.9, "moment_μB": 1.7, "cell's_moment_μB": 2.2, "moment's_size_in_each_method_μB": {"r²SCAN": 1.7, "PBEsol": 1.1, "RPBE": 1.4}}, "jump_Å": 2.6, "neighbours_left_behind": 8, "other_atoms_that_moved_over_1_Å": [], "band": [[0.0, 0.0], [0.5, 0.6], [1.3, 0.99], [1.6, 1.2], [2.2, 1.55], [2.4, 1.46], [2.6, 1.32]], "other_bands'_tops_eV": ["1.55", "1.88 (unfinished)", "2.10 (unfinished)", "2.38 (unfinished)", "2.76 (unfinished)"], "moved_with_spin": true, "rise_in_the_cell's_pressure_from_start_to_top_GPa": 0.0}}, {"cell": 3, "solution_energy_eV": {"r²SCAN": -0.52, "PBEsol": -0.33, "RPBE": -0.1}, "barrier_eV": {"r²SCAN": 0.43, "PBEsol": 0.14, "RPBE": 0.16}, "top_over_the_element_eV": {"r²SCAN": -0.09, "PBEsol": -0.2, "RPBE": 0.06}, "end_over_start_eV": {"r²SCAN": 0.22, "PBEsol": -0.22, "RPBE": -0.03}, "log10_of_the_hop's_rate_per_s": {"100 °C": {"r²SCAN": 7.1, "PBEsol": 11.0, "RPBE": 10.7, "spread": 3.9}, "400 °C": {"r²SCAN": 9.9, "PBEsol": 12.1, "RPBE": 12.0, "spread": 2.2}}, "in_r²SCAN": {"start's_distance_from_the_void_Å": 1.6, "at_the_start": {"neighbours": {"N": {"count": 4, "shortest_Å": 1.98, "mean_Å": 2.15}, "Si": {"count": 2, "shortest_Å": 2.43, "mean_Å": 2.56}, "Ta": {"count": 6, "shortest_Å": 2.78, "mean_Å": 3.2}}, "charge_e": 1.3, "volume_Å³": 10.5, "moment_μB": 2.0, "cell's_moment_μB": 2.3, "moment's_size_in_each_method_μB": {"r²SCAN": 2.0, "PBEsol": 1.6, "RPBE": 1.8}, "atoms_near": "N -0.62 -1.09 -1.54; N 0.30 -1.48 1.44; N 1.82 1.25 0.33; N -2.04 -0.15 1.05; Si 0.14 2.34 -0.63; Si -1.05 -0.86 2.31; Ta -0.74 0.88 -2.53; Ta 1.19 -2.73 0.26; Ta -2.42 1.83 -0.22; Ta 0.92 2.11 2.23; Si 2.92 0.35 1.30; N 2.88 -1.30 0.81; N -0.66 0.53 3.30; N -2.82 0.55 -1.86; N 2.06 0.33 2.79; Ta 0.42 -1.92 -2.99; Ta 2.68 1.93 -1.40; N 1.88 -2.57 -1.65"}, "host_atoms_displaced_over_1_Å_at_the_start": {}, "rise_in_the_cell's_pressure_on_insertion_GPa": 0.85, "estimated_change_at_a_relaxed_volume_eV": {"solution_energy": -0.02, "barrier": -0.03}, "at_the_top": {"neighbours": {"N": {"count": 4, "shortest_Å": 1.82, "mean_Å": 2.12}, "Si": {"count": 3, "shortest_Å": 2.51, "mean_Å": 2.71}, "Ta": {"count": 4, "shortest_Å": 2.76, "mean_Å": 2.93}}, "charge_e": 1.35, "volume_Å³": 10.0, "moment_μB": 0.9, "cell's_moment_μB": 1.1, "moment's_size_in_each_method_μB": {"r²SCAN": 0.9, "PBEsol": 0.0, "RPBE": 0.3}}, "moving_most_across_the_top": "the guest", "at_the_end": {"neighbours": {"N": {"count": 4, "shortest_Å": 1.85, "mean_Å": 2.07}, "Si": {"count": 4, "shortest_Å": 2.45, "mean_Å": 2.63}, "Ta": {"count": 4, "shortest_Å": 2.45, "mean_Å": 2.92}}, "charge_e": 1.35, "volume_Å³": 8.9, "moment_μB": 0.5, "cell's_moment_μB": 1.4, "moment's_size_in_each_method_μB": {"r²SCAN": 0.5, "PBEsol": 0.0, "RPBE": 0.2}}, "jump_Å": 2.25, "neighbours_left_behind": 6, "other_atoms_that_moved_over_1_Å": [], "band": [[0.0, 0.0], [0.3, 0.27], [0.9, 0.47], [1.2, 0.26], [1.5, 0.03], [1.7, 0.37], [1.7, 0.44], [2.1, 0.41], [2.2, 0.25]], "band's_warnings": ["neb_end_point"], "other_bands'_tops_eV": ["0.47", "0.47", "2.04 (unfinished)", "2.49 (unfinished)"], "proposed_paths_that_gave_no_band": 1, "moved_with_spin": true, "rise_in_the_cell's_pressure_from_start_to_top_GPa": 0.57}}], "run_times": ["a search for paths on the learned potential PET-MAD-S 1.6 (113 atoms): 6,339 s on 16 vCPUs (AMD EPYC).", "r²SCAN relaxations and elastic bands in our DFT code, for a guest in a void, 23 runs (113 atoms): 84 to 382 s each on one H100.", "searches for saddles and their ends with a learned potential, and not DFT, 10 runs (113 atoms): 65 to 234 s each on one shared H100.", "searches for lower electronic states, and single points in r²SCAN, PBEsol and RPBE, in our DFT code, 10 runs (112 to 113 atoms): 35 to 123 s each on one H100.", "a search for paths on the learned potential PET-MAD-S 1.6, 6 runs (113 atoms): 804 to 2,984 s each on 4 vCPUs (AMD EPYC).", "r²SCAN relaxation of an element's crystal in our DFT code (1 atoms): 10 s on 8 vCPUs (AMD EPYC).", "PBEsol relaxation of an element's crystal in our DFT code (1 atoms): 8 s on 8 vCPUs (AMD EPYC).", "RPBE relaxation of an element's crystal in our DFT code (1 atoms): 8 s on 8 vCPUs (AMD EPYC).", "searches for lower electronic states, and single points in r²SCAN, PBEsol and RPBE, in our DFT code, 2 runs (112 atoms): 42 to 57 s each on one H200."]}